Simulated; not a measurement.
{"property": "adsorption energy", "adsorbate": "SiF2", "adsorbate_name": "silicon difluoride", "adsorbate_formula": "F2Si", "surface": "bare C54-TiSi₂(001)", "series": ["Adsorption of SiF2 on bare silicides and aluminides, changing the compound"], "definition": "The energy of the slab with one adsorbate, less those of the relaxed clean slab and the free adsorbate, so that a negative one means binding. It has no zero-point, thermal or spin–orbit term.", "method": "Plane-wave PAW DFT, with a dipole correction and Gaussian smearing of 0.2 eV, extrapolated to none. r²SCAN+rVV10 relaxed the slabs at a cutoff of 570 eV with a shifted 2×2 mesh, and their energies are single points with a Γ-centred 3×3 mesh. rev-vdW-DF2, vdW-DF2 and optB88-vdW each relaxed the lowest structure and its references again, with no search of its own (so a looser form may be lower in it) and with the slab scaled to its own lattice, at 510 eV (570 for vdW-DF2 and optB88-vdW). The free adsorbate is in a box, at Γ with 0.01 eV of smearing. The DFT code's cutoffs are the middle of a smooth edge, and its single points have its search for lower electronic states. The slab's runs have no spin.", "slab": "The slab was cut from the bulk crystal, with 4 atomic layers. The lowest 2 are held at the bulk's places. Its cell has 32 Ti and 64 Si, and one adsorbate on one side, which is 0.64 per nm².", "search": "The learned potential PET-MAD with D3 and another learned potential proposed poses from 208 starts and 24 further moves. DFT took a few steps in 10 trials, and went on to relax 2. The search was for the whole molecule, and didn't look for its reactions, whose products may lie much lower. Starts were put in contact, so a barrier may lie between the gas and a structure here.", "known_errors": "This sort of face wasn't checked against measurements. On others r²SCAN+rVV10 mostly bound small adsorbates too strongly, with mean errors of 23% for atoms, radicals and CO on bare metals, 31% for other molecules there and 41% on bare conducting compounds. Against the RPA on its own structures, on Cu, Ru, Mo and TiN, r²SCAN+rVV10 bound molecules more strongly by 0.42 eV on average (44%, in 38 cases), and atoms and radicals by 0.45 eV (12%, in 17). rev-vdW-DF2 did so by 21% and 13%. In 70 random cases, two searches that were at least as thorough as this one differed by over 0.05 eV in five (by up to 1.2 eV, or about 50%), and in a sixth only one of them found a minimum with the molecule whole. So a lower structure is missed in a few per cent or more. In 25 cases, 1.3 to 2 times the area moved the energy by 0.02 eV on average (1%), and 0.19 at most. On ten metallic faces two more held layers moved CO's and O's energies by 0.06 eV on average (2%), and by 0.13 at most.", "notes": ["This four-layer slab takes a slight (2×1) distortion, which is calculated and not a measured one.", "The energies here count from a higher, metastable form."], "adsorption_energy_eV": {"r²SCAN+rVV10": -2.65, "rev-vdW-DF2": -2.26, "vdW-DF2": null, "optB88-vdW": -2.26}, "why_null": {"vdW-DF2": "The slab doesn't keep its form in that functional, where atoms of the clean one moved by up to 1.1 Å."}, "agreement": "The 3 functionals agree on the sign. They span 0.39 eV, or 15% of r²SCAN+rVV10's value.", "in_r²SCAN+rVV10": {"geometry": {"about": "A bond here is a distance within 0.4 Å of the sum of two covalent radii, or 0.3 Å with H.", "binding": "1 of its F is bonded to 1 Ti of the surface; its Si is bonded to 2 Si of the surface. Within the slab 2 Si–Si bonds opened and 2 Si–Si bonds formed.", "bonds_to_the_surface": {"adsorbate F (which had bonds to 1 Si) to surface Ti": {"ang": [2.14], "bond_index_ICOBI": [0.23]}, "adsorbate Si (which had bonds to 2 F) to surface Si": {"ang": [2.28, 2.29], "bond_index_ICOBI": [0.86, 0.86]}}, "height_of_its_lowest_Si_over_the_outermost_Si_and_Ti_ang": 1.83, "its_most_changed_bonds_free_and_adsorbed_ang": {"Si–F": [[1.599, 1.725], [1.599, 1.6]]}, "angles_free_and_adsorbed_deg": {"at its bonded Si": [[100.6], [96.6]]}, "largest_move_in_the_slab_but_for_H_ang": {"Si": 0.4}, "shortest_distance_to_its_periodic_images_ang": 10.58}, "parts_of_the_energy_eV": {"straining_the_slab": 0.35, "straining_the_adsorbate": 0.2, "joining_the_two_in_those_shapes": -3.2}, "rVV10's_term_within_the_whole_eV": -0.21, "bader_charges_e": {"net_on_the_adsorbate's_atoms": -0.86, "at_its_closest_bonds_before_and_after": {"adsorbate F (which had bonds to 1 Si)": [-0.88, -0.88], "surface Ti": [1.23, 1.35], "adsorbate Si (which had bonds to 2 F)": [1.75, 0.9], "surface Si": [-0.66, -0.25]}}, "dipole_of_the_free_adsorbate_debye": 0.97, "work_function_clean_and_covered_eV": [3.84, 4.18], "d_band_centre_of_the_clean_site_from_the_fermi_level_eV": {"Ti": 0.97}, "vibrations": {"about": "Harmonic and unscaled. The slab is fixed but for atoms bonded to the adsorbate (unless 6.5 or more times as heavy as their partner), so some modes are partly the slab's. The zero-point change is with all of it fixed. The adsorbed list has only modes with over 12% of their kinetic energy on the adsorbate. Modes against the surface are rough, and those under 100 cm⁻¹ aren't listed.", "free_per_cm": [864, 845, 340], "adsorbed_per_cm": [870, 578, 473, 431, 363, 264, 229, 209, 175, 167, 150, 144, 116], "change_of_zero_point_energy_on_adsorption_eV": 0.06}, "other_relaxed_structures": [{"binding": "1 of its F is bonded to 1 Ti of the surface; its Si is bonded to 2 Si and 1 Ti of the surface.", "closest_bonds": ["adsorbate F (which had bonds to 1 Si) to surface Ti, 2.16 Å", "adsorbate Si (which had bonds to 2 F) to surface Si, 2.26 Å"], "energy_from_the_same_zero_eV": -2.51}], "structure": {"about": "In Å, from the slab's nearest atom, with z along the outward normal.", "cell_ang": [[12.547, 0.0, 0.0], [-1.763, 12.492, 0.0], [0.0, 0.0, 23.0]], "adsorbate": ["Si -2.12 -0.73 1.76", "F -2.57 -0.87 3.29", "F -0.51 -0.19 2.07"], "nearest_atoms_of_the_slab": ["Ti 0.00 0.00 0.00", "Si -1.97 -2.25 0.07", "Si -2.96 0.57 0.07", "Ti -4.71 -1.58 -0.13", "Si -0.96 2.47 -0.11", "Si 0.79 -2.78 -0.03", "Ti -2.36 -0.80 -2.10", "Si 2.66 -0.76 -0.10", "Si 1.60 2.29 -0.11", "Si -3.78 -4.05 -0.08", "Si -6.30 -3.92 -0.10", "Si -7.38 -0.85 -0.10"]}}, "as_the_other_functionals_relaxed_it": {"rev-vdW-DF2": {"lattice_longer_by_percent": 0.6, "binding": "1 of its F is bonded to 1 Ti of the surface; its Si is bonded to 2 Si of the surface.", "bond_from_its_F_to_Ti_ang": 2.15}, "optB88-vdW": {"lattice_longer_by_percent": 1.0, "binding": "1 of its F is bonded to 1 Ti of the surface; its Si is bonded to 2 Si of the surface. Within the slab 2 Si–Si bonds opened and 3 Si–Si bonds formed.", "bond_from_its_F_to_Ti_ang": 2.16}}, "orbital_levels_from_the_vacuum_eV": {"about": "An empty level within 1.2 eV of the vacuum is left out.", "r²SCAN+rVV10": {"free_adsorbate": {"highest_filled": -7.35, "lowest_empty": -2.88}}}, "runs_below": "They are those on the slab with its adsorbate, and any that ran out of memory. The references' had like inputs, and are left out with their warnings. The first steps were stopped after six on purpose, which the DFT code can call a failure.", "run_times": ["relaxations with a learned potential, and not DFT (99 atoms): 24 s on one shared H100.", "search for poses with the learned potential PET-MAD-S 1.6.0 and D3 (99 atoms): 551 s on 16 vCPUs (Intel Xeon).", "r²SCAN+rVV10 first steps from several poses in the DFT code, 3 runs (99 atoms): 280 to 885 s each on 8 vCPUs (AMD EPYC, Intel Xeon).", "r²SCAN+rVV10 relaxation, 2 runs (99 atoms): 145 to 247 s each on 8 vCPUs (AMD EPYC).", "r²SCAN+rVV10 forces at displaced structures, for vibrations, in the DFT code (99 atoms): 1,885 s on 8 vCPUs (AMD EPYC).", "run in the DFT code that needed more memory, 2 runs: 457 to 2,188 s each on 8 vCPUs (AMD EPYC, Intel Xeon).", "r²SCAN+rVV10 single point (99 atoms): 273 s on 16 vCPUs (AMD EPYC).", "r²SCAN+rVV10 single point (99 atoms): 1,400 s on 8 vCPUs (Intel Xeon).", "rev-vdW-DF2 relaxation (99 atoms): 521 s on 8 vCPUs (Intel Xeon).", "rev-vdW-DF2 single point (99 atoms): 96 s on 8 vCPUs (AMD EPYC).", "vdW-DF2 relaxation (99 atoms): 2,054 s on 8 vCPUs (Intel Xeon).", "vdW-DF2 single point (99 atoms): 257 s on 8 vCPUs (Intel Xeon).", "optB88-vdW relaxation (99 atoms): 508 s on 8 vCPUs (Intel Xeon).", "optB88-vdW single point (99 atoms): 257 s on 8 vCPUs (Intel Xeon)."]}